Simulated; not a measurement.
{"material": "MgRh", "structure_type": "space group Pm-3m", "space_group": "Pm-3m (221)", "method": "Plane-wave PAW DFT, on a perfect, fully ordered crystal. r²SCAN, PBEsol and RPBE each relaxed it at 0 K within its space group, and searched its primitive cell for a lower electronic or magnetic state. Each keeps its own lattice. The main method is r²SCAN, whose lattice and moments any further method takes, with no such search. Spin–orbit coupling is left out unless it's named. The linearised Boltzmann equation was solved with harmonic phonons and their couplings from density-functional perturbation theory. It leaves out thermal expansion, anharmonicity, defects, and scattering by other electrons or by spins. A mean resistivity is that of the mean conductivity. A mean free path is the Fermi surface's ρλ over the resistivity, unless it's weighted by the current.", "lab_check": "This method missed its lab check. At room temperature the main method differed from the measured phonon-limited resistivities of 10 compounds by a factor of 1.6 on average (7 too low). Studies of one compound can differ by 70%. It differed from 16 less certain values, most of which include defects' resistance, by a factor of 1.9 on average (15 too low).", "conventional_cell_by_method": {"r²SCAN": {"a_A": 3.0904}, "PBEsol": {"a_A": 3.083}, "RPBE": {"a_A": 3.1528}}, "primitive_cell_in_r²SCAN": {"vectors_A": [[3.0904, 0.0, 0.0], [0.0, 3.0904, 0.0], [0.0, 0.0, 3.0904]], "fractional_sites": [["Mg", 0.0, 0.0, 0.0], ["Rh", 0.5, 0.5, 0.5]]}, "by_method": {"r²SCAN": {"resistivity_uohm_cm": {"295 K": 4.22, "373 K": 5.43, "673 K": 10.2}, "at_295_K": {"mean_free_path_nm": 18.3, "current_weighted_mean_free_path_nm": 18.8}, "on_the_0_K_Fermi_surface": {"electron_phonon_coupling": 0.183, "transport_coupling": 0.196, "log_mean_phonon_meV": 14.9, "squared_plasma_energy_eV2": 51.9}}, "PBEsol": {"resistivity_uohm_cm": {"295 K": 4.97, "373 K": 6.43, "673 K": 11.9}, "at_295_K": {"mean_free_path_nm": 15.3, "current_weighted_mean_free_path_nm": 16.4}, "on_the_0_K_Fermi_surface": {"electron_phonon_coupling": 0.183, "transport_coupling": 0.197, "log_mean_phonon_meV": 14.0, "squared_plasma_energy_eV2": 49.0}}, "RPBE": {"resistivity_uohm_cm": {"295 K": 5.0, "373 K": 6.48, "673 K": 12.3}, "at_295_K": {"mean_free_path_nm": 16.1, "current_weighted_mean_free_path_nm": 16.8}, "on_the_0_K_Fermi_surface": {"electron_phonon_coupling": 0.179, "transport_coupling": 0.192, "log_mean_phonon_meV": 13.4, "squared_plasma_energy_eV2": 44.0}}, "r²SCAN with spin–orbit coupling": {"resistivity_uohm_cm": {"295 K": 4.39, "373 K": 5.67, "673 K": 10.7}, "at_295_K": {"mean_free_path_nm": 17.7, "current_weighted_mean_free_path_nm": 18.2}, "on_the_0_K_Fermi_surface": {"electron_phonon_coupling": 0.187, "transport_coupling": 0.199, "log_mean_phonon_meV": 14.8, "squared_plasma_energy_eV2": 50.8}}}, "mean_resistivity_at_295_K": {"range_across_methods_as_percent_of_their_mean": 17.0, "over_copper's_in_the_same_functional": {"r²SCAN": 2.54, "PBEsol": 3.07, "RPBE": 2.68, "r²SCAN with spin–orbit coupling": 2.65}}, "convergence_in_r²SCAN_at_295_K": {"meshes": {"electrons": [20, 20, 20], "phonons": [5, 5, 5], "scattering": [20, 20, 20]}, "compared_with": {"electrons": [28, 28, 28], "phonons": [7, 7, 7], "scattering": [28, 28, 28]}, "largest_change_of_the_resistivity_along_an_axis_percent": -0.1}, "run_times": ["r²SCAN relaxation of the crystal, with a search for lower electronic states, in the DFT code (2 atoms): 21 s on 32 vCPUs (AMD EPYC 9755).", "PBEsol relaxation of the crystal, with a search for lower electronic states, in the DFT code (2 atoms): 21 s on 32 vCPUs (AMD EPYC 9755).", "RPBE relaxation of the crystal, with a search for lower electronic states, in the DFT code (2 atoms): 23 s on 32 vCPUs (AMD EPYC).", "r²SCAN phonons and phonon-limited resistivity, in the DFT code, 2 runs (2 atoms): 177 to 199 s each on 32 vCPUs (AMD EPYC, AMD EPYC 9755).", "PBEsol phonons and phonon-limited resistivity, in the DFT code, 2 runs (2 atoms): 82 to 123 s each on 32 vCPUs (AMD EPYC, AMD EPYC 9755).", "RPBE phonons and phonon-limited resistivity, in the DFT code, 2 runs (2 atoms): 58 to 137 s each on 32 vCPUs (AMD EPYC, AMD EPYC 9755).", "r²SCAN with spin–orbit coupling phonons and phonon-limited resistivity, in the DFT code, 2 runs (2 atoms): 341 to 600 s each on 32 vCPUs (AMD EPYC, AMD EPYC 9755).", "r²SCAN phonons and phonon-limited resistivity, in the DFT code (2 atoms): 64 s on one H100."]}